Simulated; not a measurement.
{"material": "amorphous SiO₂/largely crystalline HfO₂ with an oxide layer of 75% Al and 25% V", "family": "dipole layers between amorphous silica and largely crystalline hafnia", "design": {"dopant": "V", "codopant": "Al", "share": 75}, "added_cations_1e14_per_cm2": {"Al": 5.44, "V": 1.81}, "method": "Learned potentials made this structure. NEP89 quenched the two films, and PET-MAD relaxed them, and then, with every mass set to 25 u, melted the middle of the stack at 5000 K, held it at 3200 K for 4.5 ps, cooled it to 1400 K in 9 ps and then to 100 K, and relaxed it. r²SCAN at 500 eV (PAW, Γ point, dipole correction) then relaxed it for up to 12 steps, towards 0.12 eV/Å. Atoms tagged 0 stayed where the potentials put them, and those tagged 2 moved as one body. The undoped stacks' and crystalline oxides' values were calculated beforehand in the DFT code, with the same PAW files. A threshold shift is the vacuum step of a blank, which is the same stack with a layer of HfO₂, less this stack's.", "check_against_measurements": "This method missed its check: for six elements, differences between mean shifts were 0.32 V off, where 0.25 was allowed and predicting no change gives 0.44. That supports a large change's direction, and not its size. The other quantities are unchecked. Measured with Al alone, in other stacks: +40 mV for each 10¹⁴/cm² (Suarez-Segovia et al., IEEE Electron Device Letters), and +0.12 V for 0.56 nm of its oxide (Zheng et al., IEEE Transactions on Electron Devices, 2022). No measured shift was compared for V.", "limits": "There is no silicon channel, gate metal or fixed charge, and the layer was put at the interface by hand. The potentials have no explicit long-range electrostatics. PET-MAD's energies favour large dipoles more than r²SCAN's do, so it probably exaggerates differences between layers. The slab's free faces can set its gap. The melt's height is fixed by an assumed volume for each oxide, which the added thickness mostly repeats.", "note": "This is one small glass. Its step scatters from glass to glass by 0.6 to 1.2 V, depending on the layer, so only the mean of many is a prediction. A state's shares are as the DFT code divides it among the atoms, and another division would give other shares.", "zero_of_the_shifts": "The blank only adds HfO₂ to HfO₂, which should shift nothing, yet its vacuum step lies 0.26 ± 0.05 V from that of the stack with no layer, for an unknown cause. So the zero of these shifts is unsure by about that much, and those from the blank were mostly more negative than the measured ones.", "threshold_shift_of_all_cells_V": {"mean": 0.284, "standard_error": 0.077, "cells": 127, "mean_from_the_stack_with_no_layer": 0.555}, "r2SCAN": {"vacuum_step_hafnia_less_silica_eV": -1.666, "slab_gap_eV": 2.805, "highest_filled_state_shares": {"O": 0.95, "Si": 0.0, "Hf": 0.03, "Al": 0.02, "V": 0.0}, "lowest_empty_state_shares": {"O": 0.28, "Si": 0.0, "Hf": 0.03, "Al": 0.01, "V": 0.69}, "threshold_shift_V": 0.006, "largest_force_left_eV_per_angstrom": 0.079, "dopants": {"Al": {"effective_coordination_number": 4.32, "oxygen_bond_angstrom": 1.808, "share_of_its_oxygens_on_Si": 0.25, "share_of_its_oxygens_on_Hf": 0.79}, "V": {"effective_coordination_number": 3.7, "oxygen_bond_angstrom": 1.705, "share_of_its_oxygens_on_Si": 0.12, "share_of_its_oxygens_on_Hf": 0.5}}, "Si_O_Si_bridges": 44, "oxygens_on_one_Si": 8, "O_O_bonds": 0}, "structure_from_the_learned_potentials": {"cell_angstrom": [10.5, 10.5, 29.0], "elements": "O O O O O O Si O O O O Si O Si O O O O O O Si Si O O O Si O O Si Si O O Si O O O Si Si O O O Si O Si O Si O O O O O Si Si Si O O Si Si O Si O Si O Si O O O Si O O O Si O Hf Hf O O Hf O Hf Hf O O Hf O O Hf O O O O O Hf Hf Hf O O O O O O Hf O Hf O O O Hf O Hf O Hf Hf Hf O O Hf O O O O O O Hf O O O O O O O O Hf O O O Hf Hf O O Hf Hf O O O Al O O O V O O O O O O Al Al Al O O V O Al Al O", "tags": "0111001010010010101010111001010000101100101101000110011100100100110111011222112211222222211111112221222212221112211111212111122211211221212221111111111111111111111111", "positions_angstrom": [[5.513, 0.102, 5.661], [9.603, 0.496, 9.727], [10.396, 6.246, 12.446], [6.472, 7.129, 10.337], [1.048, 9.253, 6.425], [4.401, 6.578, 8.55], [4.323, 3.518, 9.799], [0.268, 1.223, 5.62], [5.936, 0.984, 12.881], [9.171, 1.807, 7.606], [7.974, 6.078, 5.492], [4.821, 1.901, 13.526], [6.774, 4.021, 6.47], [9.333, 6.546, 8.234], [8.185, 0.509, 11.896], [2.059, 8.61, 8.739], [8.658, 8.751, 10.751], [5.366, 3.629, 8.552], [9.492, 6.378, 9.842], [2.837, 3.448, 9.112], [5.189, 7.634, 9.481], [8.251, 4.642, 6.271], [4.422, 4.648, 10.983], [7.902, 7.026, 12.608], [5.053, 3.424, 13.24], [6.03, 10.327, 8.676], [4.247, 4.987, 6.508], [6.282, 0.291, 10.184], [10.263, 1.562, 8.759], [2.586, 8.877, 10.262], [8.074, 7.434, 7.679], [4.642, 2.486, 6.253], [9.298, 1.867, 5.986], [9.106, 3.44, 5.549], [0.135, 10.256, 11.939], [2.879, 0.58, 6.16], [6.646, 0.119, 11.762], [0.961, 9.115, 12.698], [4.71, 0.629, 8.135], [7.489, 8.835, 5.565], [3.44, 1.179, 12.875], [4.408, 0.924, 6.545], [1.668, 8.28, 11.489], [3.058, 1.369, 11.267], [7.22, 0.104, 7.622], [4.355, 4.788, 12.644], [5.75, 8.758, 8.438], [9.016, 5.047, 7.66], [2.831, 7.26, 6.604], [1.83, 2.412, 11.241], [2.721, 10.473, 10.567], [1.318, 0.357, 6.541], [1.547, 7.996, 7.331], [1.511, 3.501, 10.061], [10.12, 7.824, 16.453], [1.13, 4.974, 10.56], [7.268, 7.373, 6.246], [4.265, 6.544, 6.928], [6.403, 9.06, 12.083], [5.257, 3.793, 6.939], [1.049, 0.831, 8.078], [7.386, 7.947, 11.412], [5.643, 7.14, 6.285], [7.098, 10.354, 6.01], [4.366, 2.096, 10.63], [4.06, 8.252, 10.459], [0.276, 7.023, 7.614], [9.292, 10.222, 11.069], [5.364, 5.916, 13.179], [0.195, 2.982, 9.317], [8.124, 0.929, 5.348], [10.147, 5.482, 11.05], [2.298, 0.449, 15.927], [0.48, 1.903, 23.221], [0.481, 7.158, 23.219], [5.733, 3.056, 23.643], [2.128, 8.055, 16.065], [6.241, 3.476, 18.257], [9.234, 8.307, 23.644], [9.231, 9.743, 22.115], [3.162, 2.244, 16.649], [10.302, 2.112, 18.26], [2.225, 8.305, 23.645], [7.48, 7.159, 23.224], [7.48, 0.653, 21.635], [3.98, 0.653, 21.633], [2.231, 4.492, 22.122], [5.731, 8.307, 23.652], [9.231, 5.865, 23.593], [3.099, 6.408, 17.791], [7.928, 2.657, 19.181], [2.154, 4.988, 20.019], [0.788, 9.532, 15.724], [3.986, 5.855, 19.488], [4.118, 8.127, 16.536], [8.992, 7.471, 20.106], [7.484, 3.38, 21.828], [3.98, 5.905, 21.637], [0.484, 5.896, 21.64], [8.471, 2.958, 16.717], [0.482, 3.37, 21.83], [3.98, 7.156, 23.224], [5.728, 0.615, 23.589], [2.229, 9.74, 22.114], [4.667, 3.462, 17.14], [0.48, 8.62, 21.821], [2.233, 5.863, 23.594], [5.732, 4.496, 22.118], [7.758, 6.91, 15.16], [4.097, 0.226, 19.375], [5.598, 1.625, 18.875], [5.73, 9.744, 22.12], [9.234, 4.494, 22.122], [7.376, 6.475, 19.622], [5.503, 7.12, 19.634], [9.356, 4.725, 19.996], [9.568, 8.476, 18.505], [5.886, 9.938, 20.056], [2.228, 3.052, 23.651], [5.463, 6.721, 16.502], [3.981, 3.378, 21.833], [2.149, 3.561, 15.757], [2.594, 1.559, 18.569], [1.187, 6.413, 17.012], [7.736, 7.79, 17.958], [9.229, 0.613, 23.588], [3.981, 8.627, 21.835], [0.48, 0.646, 21.636], [8.297, 2.37, 13.453], [9.31, 10.18, 19.868], [7.479, 5.906, 21.64], [0.153, 4.885, 17.93], [9.647, 6.712, 14.237], [9.231, 3.055, 23.648], [5.729, 5.865, 23.592], [0.689, 5.74, 15.089], [7.481, 1.909, 23.217], [0.829, 0.638, 19.357], [7.48, 8.627, 21.833], [2.229, 0.61, 23.586], [3.98, 1.905, 23.218], [7.387, 0.712, 19.521], [2.278, 9.926, 20.03], [5.549, 4.512, 19.821], [0.657, 7.217, 18.846], [1.597, 4.382, 14.312], [2.868, 4.867, 13.221], [9.935, 0.704, 15.602], [9.182, 4.188, 11.376], [9.17, 3.625, 13.098], [10.431, 8.54, 13.861], [0.287, 3.431, 13.64], [7.471, 5.211, 17.904], [0.445, 9.957, 17.808], [1.963, 9.735, 13.788], [4.441, 9.182, 14.941], [9.321, 3.748, 18.434], [7.137, 6.662, 16.759], [3.382, 10.479, 14.561], [8.104, 0.308, 17.606], [4.227, 9.541, 17.882], [9.214, 1.446, 16.928], [8.347, 4.945, 13.97], [6.952, 6.098, 13.763], [0.442, 5.654, 19.756], [4.436, 1.5, 15.048]]}, "structure_after_r2SCAN": {"cell_angstrom": [10.5, 10.5, 29.0], "elements": "O O O O O O Si O O O O Si O Si O O O O O O Si Si O O O Si O O Si Si O O Si O O O Si Si O O O Si O Si O Si O O O O O Si Si Si O O Si Si O Si O Si O Si O O O Si O O O Si O Hf Hf O O Hf O Hf Hf O O Hf O O Hf O O O O O Hf Hf Hf O O O O O O Hf O Hf O O O Hf O Hf O Hf Hf Hf O O Hf O O O O O O Hf O O O O O O O O Hf O O O Hf Hf O O Hf Hf O O O Al O O O V O O O O O O Al Al Al O O V O Al Al O", "tags": "0111001010010010101010111001010000101100101101000110011100100100110111011222112211222222211111112221222212221112211111212111122211211221212221111111111111111111111111", "positions_angstrom": [[5.513, 0.102, 5.661], [9.577, 0.502, 9.712], [10.396, 6.209, 12.427], [6.483, 7.099, 10.305], [1.048, 9.253, 6.425], [4.401, 6.578, 8.55], [4.325, 3.505, 9.792], [0.268, 1.223, 5.62], [5.961, 0.964, 12.86], [9.171, 1.807, 7.606], [7.974, 6.078, 5.492], [4.851, 1.881, 13.505], [6.774, 4.021, 6.47], [9.333, 6.546, 8.234], [8.22, 0.453, 11.92], [2.059, 8.61, 8.739], [8.665, 8.732, 10.704], [5.366, 3.629, 8.552], [9.493, 6.373, 9.838], [2.837, 3.448, 9.112], [5.197, 7.629, 9.472], [8.251, 4.642, 6.271], [4.427, 4.632, 10.972], [7.917, 7.003, 12.559], [5.068, 3.405, 13.219], [6.03, 10.327, 8.676], [4.247, 4.987, 6.508], [6.312, 0.296, 10.177], [10.263, 1.562, 8.759], [2.602, 8.856, 10.252], [8.074, 7.434, 7.679], [4.642, 2.486, 6.253], [9.298, 1.867, 5.986], [9.106, 3.44, 5.549], [0.17, 10.215, 11.866], [2.879, 0.58, 6.16], [6.676, 0.096, 11.75], [0.983, 9.079, 12.641], [4.71, 0.629, 8.135], [7.489, 8.835, 5.565], [3.468, 1.161, 12.856], [4.408, 0.924, 6.545], [1.681, 8.221, 11.45], [3.07, 1.352, 11.252], [7.22, 0.104, 7.622], [4.359, 4.766, 12.626], [5.75, 8.758, 8.438], [9.016, 5.047, 7.66], [2.831, 7.26, 6.604], [1.841, 2.395, 11.234], [2.73, 10.448, 10.574], [1.318, 0.357, 6.541], [1.547, 7.996, 7.331], [1.517, 3.488, 10.06], [10.131, 7.787, 16.352], [1.132, 4.962, 10.55], [7.268, 7.373, 6.246], [4.265, 6.544, 6.928], [6.419, 9.036, 12.047], [5.257, 3.793, 6.939], [1.049, 0.831, 8.078], [7.398, 7.926, 11.37], [5.643, 7.14, 6.285], [7.098, 10.354, 6.01], [4.372, 2.08, 10.612], [4.08, 8.247, 10.458], [0.276, 7.023, 7.614], [9.303, 10.196, 11.039], [5.363, 5.902, 13.152], [0.198, 2.974, 9.322], [8.124, 0.929, 5.348], [10.145, 5.46, 11.029], [2.317, 0.417, 15.85], [0.476, 1.843, 23.092], [0.477, 7.098, 23.09], [5.729, 2.996, 23.514], [2.139, 8.016, 15.964], [6.234, 3.405, 18.128], [9.23, 8.248, 23.515], [9.227, 9.683, 21.986], [3.157, 2.215, 16.574], [10.317, 2.08, 18.157], [2.222, 8.246, 23.516], [7.476, 7.099, 23.095], [7.476, 0.594, 21.506], [3.976, 0.594, 21.504], [2.227, 4.432, 21.994], [5.727, 8.247, 23.523], [9.227, 5.805, 23.464], [3.109, 6.358, 17.675], [7.934, 2.592, 19.052], [2.148, 4.924, 19.891], [0.813, 9.502, 15.632], [4.006, 5.767, 19.357], [4.132, 8.057, 16.413], [9.01, 7.413, 19.998], [7.48, 3.32, 21.699], [3.977, 5.845, 21.508], [0.48, 5.837, 21.511], [8.512, 2.889, 16.581], [0.478, 3.311, 21.701], [3.976, 7.096, 23.095], [5.724, 0.556, 23.46], [2.226, 9.681, 21.985], [4.636, 3.477, 17.058], [0.476, 8.561, 21.692], [2.229, 5.804, 23.465], [5.728, 4.436, 21.989], [7.763, 6.919, 15.093], [4.103, 0.156, 19.251], [5.605, 1.542, 18.698], [5.726, 9.684, 21.991], [9.23, 4.434, 21.992], [7.42, 6.388, 19.507], [5.528, 7.012, 19.516], [9.326, 4.685, 19.866], [9.567, 8.428, 18.395], [5.889, 9.885, 19.93], [2.225, 2.993, 23.522], [5.46, 6.622, 16.379], [3.977, 3.319, 21.704], [2.112, 3.508, 15.699], [2.6, 1.519, 18.478], [1.207, 6.379, 16.917], [7.747, 7.715, 17.857], [9.226, 0.553, 23.459], [3.978, 8.567, 21.706], [0.476, 0.587, 21.507], [8.248, 2.368, 13.392], [9.3, 10.116, 19.759], [7.476, 5.846, 21.511], [0.145, 4.852, 17.826], [9.647, 6.708, 14.205], [9.227, 2.995, 23.519], [5.725, 5.805, 23.463], [0.685, 5.696, 15.016], [7.477, 1.85, 23.088], [0.84, 0.605, 19.253], [7.476, 8.568, 21.704], [2.225, 0.551, 23.457], [3.976, 1.846, 23.09], [7.392, 0.653, 19.388], [2.274, 9.876, 19.902], [5.562, 4.418, 19.706], [0.67, 7.181, 18.741], [1.572, 4.329, 14.25], [2.869, 4.82, 13.198], [9.958, 0.666, 15.475], [9.168, 4.172, 11.34], [9.153, 3.609, 13.059], [10.444, 8.522, 13.796], [0.275, 3.368, 13.577], [7.493, 5.128, 17.766], [0.434, 9.941, 17.696], [1.989, 9.707, 13.717], [4.462, 9.145, 14.853], [9.304, 3.707, 18.29], [7.125, 6.599, 16.667], [3.406, 10.452, 14.496], [8.135, 0.238, 17.483], [4.222, 9.467, 17.767], [9.254, 1.381, 16.818], [8.332, 4.923, 13.935], [6.955, 6.092, 13.714], [0.439, 5.602, 19.627], [4.47, 1.467, 15.022]]}, "run_times": ["melt and quench of 2 cells with the learned potential PET-MAD, 64 runs (166 atoms): 2,394 to 5,449 s each on 4 vCPUs (AMD EPYC, Intel Xeon).", "r²SCAN relaxation, 128 runs (166 atoms): 111 to 646 s each on 16 vCPUs (AMD EPYC, Intel Xeon).", "HSE06 single point, 4 runs (166 atoms): 408 to 1,117 s each on 16 vCPUs (AMD EPYC, Intel Xeon)."]}